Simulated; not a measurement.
{"series": "the O vacancy + H₂ → 2 H on its cations, at the vacancy that O227 leaves in a stack of amorphous HfO₂ on amorphous InGa₃Zn₂O₈, and in stacks made from the same glass, by the channel's share of In among In and Ga", "what_changes": "the channel's share of In among In and Ga, and with it the glass's own bonds and built-in field, as it rearranged when its cations were replaced. So a change between members is partly an accident of this small cell, and needn't have the sign of the mean over a film", "about": "These values are gathered from the members' own records, and the series may have further members that aren't given here. A pair of members is compared in the methods that have both. The methods disagree on it if two put it in opposite orders, each by more than any stated margin, and it's otherwise too close to tell if one is within that margin. Signs are counted likewise. A percentage is null where the mean size is within the margin. Agreement between methods doesn't show that they're right.", "quantities": [{"quantity": "the barrier from the start, in eV", "methods_and_checks": ["Plane-wave PAW DFT, with waves that fade out about a cutoff of 510 eV and end at 561, the one k-point (¼, ¼, ¼) and 0.01 eV of Gaussian smearing. A learned potential proposed each route, and r²SCAN and HSE06 each relaxed its ends and its elastic band, unless a member's note says otherwise. The other hybrids are single points on HSE06's path, and the other functionals on r²SCAN's. Each member has its own lowest route, so the partner atoms can differ, as well as what the series changes. A route has a start and an end. Each is this route's own local minimum, with the reactants or the products side by side, and their lowest form can lie well under it. A site alone was relaxed once from the clean stack's structure, with no search for lower forms. Against 10 measured activation energies of H₂'s reaction with dangling bonds and of the H's loss, with zero-point terms, HSE06 was 0.35 eV off on average (16% of their size). That missed our marks, but beat predicting no change between like cases. The others' mean misses were: HISS 0.36 eV (17%), r²SCAN 0.39 eV (18%). At the Si and Ge of a channel, its barriers counted from H₂ in the gas were on average 0.33 eV too low (21%), and its energies to free an H atom 0.48 eV too high (18%). Some of the measured barriers count from H₂ dissolved in the oxide, which could move that first error by 0.1 eV (6%) either way. Those are all in Si, SiGe, SiC or SiO₂, and no other material's, passivant's or step's energy was checked."], "members": [{"member": "25%: a vacancy of O, with amorphous InGa₃Zn₂O₈", "note": "The two paths differ in whether Ga20–H262 changes, so some of the functionals' spread may come from that.", "HSE06": 1.41, "HISS": 1.4, "r²SCAN": 1.44, "r²SCAN+rVV10": 1.45, "RPBE": 1.54}, {"member": "75%: a vacancy of O, with amorphous In₃GaZn₂O₈", "note": "In r²SCAN another route's start, with the reactants placed otherwise, lies 0.18 eV under this one's, so the barrier from there is that much higher. The two paths differ in whether Zn42–O112 changes, so some of the functionals' spread may come from that.", "HSE06": 1.18, "HISS": 1.17, "r²SCAN": 1.11, "r²SCAN+rVV10": 1.11, "RPBE": 1.23}], "agreement": {"margin": 0.05, "all methods": {"on_each_member's_sign": {"agree": 2, "disagree": 0}, "on_each_pair's_order": {"agree": 1, "disagree": 0}}, "HISS against HSE06": {"on_each_member's_sign": {"agree": 2, "disagree": 0}, "on_each_pair's_order": {"agree": 1, "disagree": 0}, "mean_difference": -0.01, "mean_absolute_difference_as_percent_of_the_mean_size": 0.8, "mean_absolute_difference_in_changes_between_members_as_percent_of_their_mean_size": 0.0}, "r²SCAN against HSE06": {"on_each_member's_sign": {"agree": 2, "disagree": 0}, "on_each_pair's_order": {"agree": 1, "disagree": 0}, "mean_difference": -0.02, "mean_absolute_difference_as_percent_of_the_mean_size": 3.9, "mean_absolute_difference_in_changes_between_members_as_percent_of_their_mean_size": 43.5}, "r²SCAN+rVV10 against HSE06": {"on_each_member's_sign": {"agree": 2, "disagree": 0}, "on_each_pair's_order": {"agree": 1, "disagree": 0}, "mean_difference": -0.015, "mean_absolute_difference_as_percent_of_the_mean_size": 4.2, "mean_absolute_difference_in_changes_between_members_as_percent_of_their_mean_size": 47.8}, "RPBE against HSE06": {"on_each_member's_sign": {"agree": 2, "disagree": 0}, "on_each_pair's_order": {"agree": 1, "disagree": 0}, "mean_difference": 0.09, "mean_absolute_difference_as_percent_of_the_mean_size": 6.9, "mean_absolute_difference_in_changes_between_members_as_percent_of_their_mean_size": 34.8}}}, {"quantity": "the reverse barrier, in eV", "methods_and_checks": ["Plane-wave PAW DFT, with waves that fade out about a cutoff of 510 eV and end at 561, the one k-point (¼, ¼, ¼) and 0.01 eV of Gaussian smearing. A learned potential proposed each route, and r²SCAN and HSE06 each relaxed its ends and its elastic band, unless a member's note says otherwise. The other hybrids are single points on HSE06's path, and the other functionals on r²SCAN's. Each member has its own lowest route, so the partner atoms can differ, as well as what the series changes. A route has a start and an end. Each is this route's own local minimum, with the reactants or the products side by side, and their lowest form can lie well under it. A site alone was relaxed once from the clean stack's structure, with no search for lower forms. Against 10 measured activation energies of H₂'s reaction with dangling bonds and of the H's loss, with zero-point terms, HSE06 was 0.35 eV off on average (16% of their size). That missed our marks, but beat predicting no change between like cases. The others' mean misses were: HISS 0.36 eV (17%), r²SCAN 0.39 eV (18%). At the Si and Ge of a channel, its barriers counted from H₂ in the gas were on average 0.33 eV too low (21%), and its energies to free an H atom 0.48 eV too high (18%). Some of the measured barriers count from H₂ dissolved in the oxide, which could move that first error by 0.1 eV (6%) either way. Those are all in Si, SiGe, SiC or SiO₂, and no other material's, passivant's or step's energy was checked."], "members": [{"member": "25%: a vacancy of O, with amorphous InGa₃Zn₂O₈", "note": "The two paths differ in whether Ga20–H262 changes, so some of the functionals' spread may come from that.", "HSE06": 1.4, "HISS": 1.54, "r²SCAN": 1.4, "r²SCAN+rVV10": 1.38, "RPBE": 1.2}, {"member": "50%: a vacancy of O, with amorphous InGaZnO₄", "note": "In HSE06 and r²SCAN the program warned that an end may lie above its minimum, which would make the barrier from it too low. In HSE06 the path passes a well of at least 0.21 eV, so it is more than one step, and only one of its tops was climbed. In HSE06 the path dips at least 0.21 eV under its start on that side of the top, so the barrier from that dip is higher. In HSE06 the path dips at least 0.08 eV under its end on that side of the top, so the barrier from that dip is higher. In r²SCAN the path passes a well of at least 0.97 eV, so it is more than one step, and only one of its tops was climbed. In r²SCAN the path dips at least 0.47 eV under its start on that side of the top, so the barrier from that dip is higher. In r²SCAN another route's end, with the products placed otherwise, lies 0.10 eV under this one's, so the barrier from there is that much higher. An H lies between its bonds at only one of HSE06's and r²SCAN's tops. So r²SCAN's zero-point terms may not suit the hybrids' barriers, and neither the hybrids' rates nor an isotope ratio is given.", "r²SCAN": 0.99, "r²SCAN+rVV10": 0.98, "RPBE": 0.75}, {"member": "75%: a vacancy of O, with amorphous In₃GaZn₂O₈", "note": "In r²SCAN another route's start, with the reactants placed otherwise, lies 0.18 eV under this one's, so the barrier from there is that much higher. The two paths differ in whether Zn42–O112 changes, so some of the functionals' spread may come from that.", "HSE06": 1.24, "HISS": 1.43, "r²SCAN": 1.16, "r²SCAN+rVV10": 1.14, "RPBE": 1.0}], "agreement": {"margin": 0.05, "all methods": {"on_each_member's_sign": {"agree": 3, "disagree": 0}, "on_each_pair's_order": {"agree": 3, "disagree": 0}}, "r²SCAN+rVV10 against r²SCAN": {"on_each_member's_sign": {"agree": 3, "disagree": 0}, "on_each_pair's_order": {"agree": 3, "disagree": 0}, "mean_difference": -0.0167, "mean_absolute_difference_as_percent_of_the_mean_size": 1.4, "mean_absolute_difference_in_changes_between_members_as_percent_of_their_mean_size": 2.4}, "RPBE against r²SCAN": {"on_each_member's_sign": {"agree": 3, "disagree": 0}, "on_each_pair's_order": {"agree": 3, "disagree": 0}, "mean_difference": -0.2, "mean_absolute_difference_as_percent_of_the_mean_size": 16.9, "mean_absolute_difference_in_changes_between_members_as_percent_of_their_mean_size": 19.5}, "HSE06 against r²SCAN": {"on_each_member's_sign": {"agree": 2, "disagree": 0}, "on_each_pair's_order": {"agree": 1, "disagree": 0}, "mean_difference": 0.04, "mean_absolute_difference_as_percent_of_the_mean_size": 3.1, "mean_absolute_difference_in_changes_between_members_as_percent_of_their_mean_size": 33.3}, "HISS against r²SCAN": {"on_each_member's_sign": {"agree": 2, "disagree": 0}, "on_each_pair's_order": {"agree": 1, "disagree": 0}, "mean_difference": 0.205, "mean_absolute_difference_as_percent_of_the_mean_size": 16.0, "mean_absolute_difference_in_changes_between_members_as_percent_of_their_mean_size": 54.2}}}, {"quantity": "the reaction energy, in eV", "methods_and_checks": ["Plane-wave PAW DFT, with waves that fade out about a cutoff of 510 eV and end at 561, the one k-point (¼, ¼, ¼) and 0.01 eV of Gaussian smearing. A learned potential proposed each route, and r²SCAN and HSE06 each relaxed its ends and its elastic band, unless a member's note says otherwise. The other hybrids are single points on HSE06's path, and the other functionals on r²SCAN's. Each member has its own lowest route, so the partner atoms can differ, as well as what the series changes. A route has a start and an end. Each is this route's own local minimum, with the reactants or the products side by side, and their lowest form can lie well under it. A site alone was relaxed once from the clean stack's structure, with no search for lower forms. Against 10 measured activation energies of H₂'s reaction with dangling bonds and of the H's loss, with zero-point terms, HSE06 was 0.35 eV off on average (16% of their size). That missed our marks, but beat predicting no change between like cases. The others' mean misses were: HISS 0.36 eV (17%), r²SCAN 0.39 eV (18%). At the Si and Ge of a channel, its barriers counted from H₂ in the gas were on average 0.33 eV too low (21%), and its energies to free an H atom 0.48 eV too high (18%). Some of the measured barriers count from H₂ dissolved in the oxide, which could move that first error by 0.1 eV (6%) either way. Those are all in Si, SiGe, SiC or SiO₂, and no other material's, passivant's or step's energy was checked."], "members": [{"member": "25%: a vacancy of O, with amorphous InGa₃Zn₂O₈", "note": "The two paths differ in whether Ga20–H262 changes, so some of the functionals' spread may come from that.", "HSE06": 0.01, "HISS": -0.15, "r²SCAN": 0.05, "r²SCAN+rVV10": 0.07, "RPBE": 0.34}, {"member": "75%: a vacancy of O, with amorphous In₃GaZn₂O₈", "note": "In r²SCAN another route's start, with the reactants placed otherwise, lies 0.18 eV under this one's, so the barrier from there is that much higher. The two paths differ in whether Zn42–O112 changes, so some of the functionals' spread may come from that.", "HSE06": -0.06, "HISS": -0.26, "r²SCAN": -0.04, "r²SCAN+rVV10": -0.03, "RPBE": 0.23}], "agreement": {"margin": 0.05, "all methods": {"on_each_member's_sign": {"agree": 0, "disagree": 2}, "on_each_pair's_order": {"agree": 1, "disagree": 0}}, "HISS against HSE06": {"on_each_member's_sign": {"agree": 1, "disagree": 0, "too_close_to_tell": 1}, "on_each_pair's_order": {"agree": 1, "disagree": 0}, "mean_difference": -0.18, "mean_absolute_difference_as_percent_of_the_mean_size": null, "mean_absolute_difference_in_changes_between_members_as_percent_of_their_mean_size": 57.1}, "r²SCAN against HSE06": {"on_each_member's_sign": {"agree": 0, "disagree": 0, "too_close_to_tell": 2}, "on_each_pair's_order": {"agree": 1, "disagree": 0}, "mean_difference": 0.03, "mean_absolute_difference_as_percent_of_the_mean_size": null, "mean_absolute_difference_in_changes_between_members_as_percent_of_their_mean_size": 28.6}, "r²SCAN+rVV10 against HSE06": {"on_each_member's_sign": {"agree": 0, "disagree": 0, "too_close_to_tell": 2}, "on_each_pair's_order": {"agree": 1, "disagree": 0}, "mean_difference": 0.045, "mean_absolute_difference_as_percent_of_the_mean_size": null, "mean_absolute_difference_in_changes_between_members_as_percent_of_their_mean_size": 42.9}, "RPBE against HSE06": {"on_each_member's_sign": {"agree": 0, "disagree": 1, "too_close_to_tell": 1}, "on_each_pair's_order": {"agree": 1, "disagree": 0}, "mean_difference": 0.31, "mean_absolute_difference_as_percent_of_the_mean_size": null, "mean_absolute_difference_in_changes_between_members_as_percent_of_their_mean_size": 57.1}}}, {"quantity": "the top's height over the separated reactants, with the site neutral, any molecule in the gas and any carrier at the band edge of the material that each member names, in eV", "methods_and_checks": ["Plane-wave PAW DFT, with waves that fade out about a cutoff of 510 eV and end at 561, the one k-point (¼, ¼, ¼) and 0.01 eV of Gaussian smearing. A learned potential proposed each route, and r²SCAN and HSE06 each relaxed its ends and its elastic band, unless a member's note says otherwise. The other hybrids are single points on HSE06's path, and the other functionals on r²SCAN's. Each member has its own lowest route, so the partner atoms can differ, as well as what the series changes. A route has a start and an end. Each is this route's own local minimum, with the reactants or the products side by side, and their lowest form can lie well under it. A site alone was relaxed once from the clean stack's structure, with no search for lower forms. Against 10 measured activation energies of H₂'s reaction with dangling bonds and of the H's loss, with zero-point terms, HSE06 was 0.35 eV off on average (16% of their size). That missed our marks, but beat predicting no change between like cases. The others' mean misses were: HISS 0.36 eV (17%), r²SCAN 0.39 eV (18%). At the Si and Ge of a channel, its barriers counted from H₂ in the gas were on average 0.33 eV too low (21%), and its energies to free an H atom 0.48 eV too high (18%). Some of the measured barriers count from H₂ dissolved in the oxide, which could move that first error by 0.1 eV (6%) either way. Those are all in Si, SiGe, SiC or SiO₂, and no other material's, passivant's or step's energy was checked."], "members": [{"member": "25%: a vacancy of O, with amorphous InGa₃Zn₂O₈", "note": "The two paths differ in whether Ga20–H262 changes, so some of the functionals' spread may come from that.", "HSE06": 1.89, "HISS": 1.8, "r²SCAN": 1.85, "r²SCAN+rVV10": 1.73, "RPBE": 2.43}, {"member": "75%: a vacancy of O, with amorphous In₃GaZn₂O₈", "note": "In r²SCAN another route's start, with the reactants placed otherwise, lies 0.18 eV under this one's, so the barrier from there is that much higher. The two paths differ in whether Zn42–O112 changes, so some of the functionals' spread may come from that.", "HSE06": 2.21, "HISS": 2.13, "r²SCAN": 2.06, "r²SCAN+rVV10": 1.94, "RPBE": 2.62}], "agreement": {"margin": 0.05, "all methods": {"on_each_member's_sign": {"agree": 2, "disagree": 0}, "on_each_pair's_order": {"agree": 1, "disagree": 0}}, "HISS against HSE06": {"on_each_member's_sign": {"agree": 2, "disagree": 0}, "on_each_pair's_order": {"agree": 1, "disagree": 0}, "mean_difference": -0.085, "mean_absolute_difference_as_percent_of_the_mean_size": 4.1, "mean_absolute_difference_in_changes_between_members_as_percent_of_their_mean_size": 3.1}, "r²SCAN against HSE06": {"on_each_member's_sign": {"agree": 2, "disagree": 0}, "on_each_pair's_order": {"agree": 1, "disagree": 0}, "mean_difference": -0.095, "mean_absolute_difference_as_percent_of_the_mean_size": 4.6, "mean_absolute_difference_in_changes_between_members_as_percent_of_their_mean_size": 34.4}, "r²SCAN+rVV10 against HSE06": {"on_each_member's_sign": {"agree": 2, "disagree": 0}, "on_each_pair's_order": {"agree": 1, "disagree": 0}, "mean_difference": -0.215, "mean_absolute_difference_as_percent_of_the_mean_size": 10.5, "mean_absolute_difference_in_changes_between_members_as_percent_of_their_mean_size": 34.4}, "RPBE against HSE06": {"on_each_member's_sign": {"agree": 2, "disagree": 0}, "on_each_pair's_order": {"agree": 1, "disagree": 0}, "mean_difference": 0.475, "mean_absolute_difference_as_percent_of_the_mean_size": 23.2, "mean_absolute_difference_in_changes_between_members_as_percent_of_their_mean_size": 40.6}}}]}